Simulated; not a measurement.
{"formula": "MgCd2Te3", "space_group": "Cc", "property": "point defect", "of": {"defect": "Te vacancy", "site": ["Te", "4a", 0.3715, 0.0836, 0.1244]}, "method": {"name": "DD-RSH-CAM supercell at one k-point, with the atoms held where r²SCAN+rVV10 left them after a search in PBEsol, and corrected for its size", "program": "VASP 6.6.1, with our DFT code for the band gap and the permittivities, and pydefect 0.10.1 for the correction", "known_error": "Seven anion vacancies' levels were 0.2 eV from measured ones on average."}, "notes": ["Charges from +2 to −4 were calculated, in a supercell of 48 atoms whose images lie 12.1 Å apart. There, at one mean-value k-point, away from Γ, VASP relaxed 21 defect structures with PBEsol, and then, with r²SCAN+rVV10, the best at each charge that the defect held. A relaxation stops, often at its first step in the second functional, once it is predicted to gain under 4 meV more in the first or 8 meV in the second, and that gain is counted. One that runs out of steps may have up to 50 meV left. The size correction (after Kumagai and Oba) uses a static permittivity of 9.1 to 9.2 by axis. Of three sites it is on the one that is lowest at a charge of +2, by 0.01 and 0.16 eV in PBEsol. Its other charges were started only there, and on another site its levels may differ.", "VASP then ran DD-RSH-CAM on six of the defect's structures and on the perfect cell, with the atoms held. Those are the states that were stable in r²SCAN or might become so, and the hybrid hasn't tested any other charge. The valence-band top is the perfect cell's highest level, moved by r²SCAN's step from its k-point to the true top, and the gap of 2.6 eV is DD-RSH-CAM's by our DFT code. These values leave out spin–orbit coupling, which narrows the ground state's gap by 0.26 eV. DD-RSH-CAM's share of exact exchange falls from 100% at short range to 16% at long range, which is the inverse of the crystal's electronic permittivity, and is half way between at 0.4 Å.", "Only the nearest neighbours are listed, so longer bonds may be left out.", "The remaining notes are on the crystal's structure and ground state.", "The gap in r²SCAN+rVV10 is typically 20 to 30% too narrow, by our tests.", "With spin–orbit coupling a gap in r²SCAN+rVV10 is usually too narrow, so it needn't be nearer the real one than the gap without."], "structure": {"cell": {"a": 7.946, "b": 13.766, "c": 7.953, "beta": 109.47}, "sites": [["Mg", "4a", 0, 0.0829, 0], ["Cd", "4a", 0.0007, 0.2493, 0.5018], ["Cd", "4a", 0.0013, 0.4166, 0.0012], ["Te", "4a", 0.3715, 0.0836, 0.1244], ["Te", "4a", 0.3776, 0.2522, 0.6251], ["Te", "4a", 0.3784, 0.4189, 0.1291]], "relaxed_in": "r²SCAN+rVV10", "starting_structure": "a calculated one from the Alexandria database"}, "values": {"host_band_gap_eV": 2.63, "stable_charges": [2, 0, -2], "further_charges_may_be_stable": true, "transition_levels": [{"charges": "+2/0", "above_valence_band_eV": 1.4, "below_conduction_band_eV": 1.24}, {"charges": "0/-2", "above_valence_band_eV": 2.24, "below_conduction_band_eV": 0.39}]}, "ground_state": {"method": "r²SCAN+rVV10", "program": "our DFT code", "energy_above_hull_meV_per_atom": 2, "magnetic_order": "none"}, "notes_on_the_results": {"notes": ["As the Fermi level rises through the gap, the defect's charge goes from +2 to 0, then −2. (+2/0) lies 1.40 eV above the valence-band top and 1.24 eV below the conduction-band bottom. It takes more than one electron at once (negative U), and there the charge +1 lies 0.46 eV higher. (0/−2) lies 2.24 eV above the valence-band top and 0.39 eV below the conduction-band bottom. It takes more than one electron at once, but there the charge −1 lies 0.05 eV higher, so near that a negative U isn't shown.", "Counting from the valence-band top, the study from r²SCAN+rVV10's energies, in HSE06's gap of 2.1 eV, has (+2/0) at 0.99 eV; (0/−2) at 1.84 eV. That puts (+2/0) 1.15 eV and (0/−2) 0.31 eV below HSE06's conduction-band bottom.", "At a charge of +2, its nearest Mg (at first 2.78 Å away) moves about 0.7 Å outwards, and its 3 nearest Cd (at first 2.82 Å away) move about 0.75 Å outwards. At a charge of 0, its nearest Mg (at first 2.78 Å away) moves about 0.15 Å outwards, and its 3 nearest Cd (at first 2.82 Å away) move by up to 0.7 Å outwards and 0.9 Å inwards. At a charge of −2, one Cd atom nearby moves 1.1 Å towards the site, and then has 2 Cd at 2.78 to 3.35 Å and 3 Te at 3.02 to 3.31 Å, while 2 other Cd atoms move 0.7 to 1.1 Å towards the site."]}, "run_times": {"this_property": ["Our DFT code, r²SCAN DFPT permittivity and Born charges with their ground state (12 atoms, 36 k-points, 180-point k-mesh for the density and further k-points of its own for the field's response): 9 s on one H100 GPU.", "Our DFT code, RPA@r²SCAN dielectric matrix at one q-point with its ground state (12 atoms, 1 k-point, 1,711 empty bands, 150 eV screening cutoff): 38 s on 16 vCPUs (Intel Xeon).", "Our DFT code, DD-RSH-CAM single point (12 atoms, 3×3×3 k-mesh): 93 s on 16 vCPUs (AMD EPYC).", "Our DFT code, r²SCAN single point, 2 runs (12 atoms): 16 s (3×3×3 k-mesh) and 43 s (96 k-points) on 4 vCPUs (Intel Xeon 6975P-C).", "Our DFT code, r²SCAN single point with band energies, 3 runs (12 atoms): from 18 s (3×3×3 k-mesh, bands at 5 k-points) to 40 s (3×3×3 k-mesh, bands at 80 k-points) on 4 vCPUs, summing to 88 s.", "Our DFT code, HSE06 single point (12 atoms, 3×3×3 k-mesh): 2.4 min on 16 vCPUs (AMD EPYC).", "Our DFT code, r²SCAN DFPT Γ-point phonons, permittivity and Born charges with their ground state (12 atoms, 36 k-points, 180-point k-mesh for the density and further k-points of its own for the field's response): 11 s on one H100 GPU.", "pydefect, finite-size charge corrections, 35 runs: 2 to 4 s each on 4 vCPUs, summing to 82 s.", "Its runs, timed or not, include those on the perfect crystal, and the semilocal search for the defect's structures."]}}